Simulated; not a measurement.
{"formula": "Cu2InSeS2", "space_group": "Cc", "property": "plasma frequency and Fermi velocity", "method": {"name": "r²SCAN", "program": "The DFT code and BoltzTraP2 26.3.1", "known_error": "In our tests on 28 metals, its plasma frequencies missed the measured ones by 13% in the median and were mostly too high, most of all in the magnets Fe and FeSn, at 1.7 and 2.6 times the measured."}, "notes": ["BoltzTraP2 interpolated the bands from 654 irreducible k-points. The sums over the Fermi surface are at 300 K, without spin–orbit coupling. The plasma frequency is Drude's, unscreened. All electrons are taken to have one mean free path λ, which isn't calculated. Correlations that make electrons heavier are left out."], "values": {"plasma_frequency_eV": 2.65, "rms_fermi_velocity_1e5_m_per_s": 3.41, "resistivity_times_mean_free_path_1e-16_ohm_m2": 25.5, "lowest_plasma_frequency_eV": 2.37, "highest_plasma_frequency_eV": 3.03, "resistivity_times_mean_free_path_along_best_axis_1e-16_ohm_m2": 19.4, "resistivity_times_mean_free_path_along_worst_axis_1e-16_ohm_m2": 31.8}, "structure": {"cell": {"a": 6.768, "b": 11.642, "c": 6.7, "beta": 109.25}, "sites": [["Cu", "4a", 0, 0.08, 0], ["Cu", "4a", 0.0382, 0.2371, 0.504], ["In", "4a", 0.0371, 0.4038, 0.0251], ["Se", "4a", 0.3832, 0.0958, 0.115], ["S", "4a", 0.3897, 0.2669, 0.6448], ["S", "4a", 0.4232, 0.417, 0.1442]], "relaxed_in": "r²SCAN", "starting_structure": "a calculated one from the Open Quantum Materials Database"}, "ground_state": {"method": "r²SCAN", "program": "dft", "energy_above_hull_meV_per_atom": 5, "magnetic_order": "none"}, "notes_on_the_results": {"notes": ["The plasma frequency is 3.03 eV at 13° from c, 2.51 at 13° from the normal to the bc plane and 2.37 along b, with a root mean square of 2.65. On their own k-mesh, these sums have 0.48 states per eV and atom at the Fermi level.", "The resistivity times λ is 19.4 × 10⁻¹⁶ Ω m² at 13° from c, 28.8 at 13° from the normal to the bc plane and 31.8 along b, with a harmonic mean of 25.5."]}, "run_times": {"this_property": ["r²SCAN single point with band energies, 5 runs (12 atoms, 192 k-points): from 21 s (bands at 94 k-points) to 49 s (bands at 654 k-points) on 16 vCPUs (AMD EPYC), summing to 3.0 min.", "BoltzTraP2, band interpolation and Boltzmann transport, 3 runs (12 atoms, 5 bands): from 3 s (94 irreducible k-points) to 4 s (654 irreducible k-points) on 4 vCPUs (AMD EPYC), summing to 10 s.", "Together these used 49 vCPU-minutes."]}}